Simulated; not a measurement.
{"formula": "RbAsF4", "space_group": "P2_1", "property": "Bader charges", "method": {"name": "r²SCAN, with Bader's analysis of the density", "program": "our DFT code", "known_error": "In our tests on over 100 crystals, our DFT code's and VASP's mean charges of an element differed by 0.01 e in the median, and by about 0.3 e at most, in perchlorates, where our DFT code's match a calculation with all the electrons."}, "notes": ["Sites are numbered by element in the order of the structure's list, and are given only where an element's atoms differ by 0.05 e or more.", "A Bader charge is not an oxidation state: in a salt it's usually smaller, and in an alloy it also counts how the atoms share the space.", "Our own script averages the atoms' charges, and gives any maximum of the density on a bond between two like atoms of a non-metal or metalloid to those atoms.", "The remaining notes are on the crystal's structure and ground state.", "The gap of a halide in r²SCAN is typically 25 to 35% too narrow, by our tests."], "values": {"mean_charges_e": {"Rb": 0.93, "As": 2.04, "F": -0.74}, "charges_of_unlike_sites_e": {"F1": -0.77, "F2": -0.77, "F3": -0.73, "F4": -0.71}, "mean_basin_volumes_Å3": {"Rb": 26.3, "As": 15.5, "F": 16.3}}, "structure": {"cell": {"a": 6.195, "b": 4.695, "c": 8.106, "beta": 111.36}, "sites": [["Rb", "2a", 0.0983, 0, 0.2837], ["As", "2a", 0.4526, 0.007, 0.8067], ["F", "2a", 0.1327, 0.9969, 0.6534], ["F", "2a", 0.2177, 0.4707, 0.0864], ["F", "2a", 0.4478, 0.6343, 0.7717], ["F", "2a", 0.493, 0.5928, 0.3853]], "relaxed_in": "r²SCAN", "starting_structure": "a calculated one from the Alexandria database"}, "ground_state": {"method": "r²SCAN", "program": "our DFT code", "energy_above_hull_meV_per_atom": 0, "magnetic_order": "none"}, "notes_on_the_results": {"notes": ["The basins leave out 2% of the cell, where the density is under 0.001 electrons per bohr³."]}, "run_times": {"this_property": ["Our DFT code, r²SCAN single point with Bader charges (12 atoms, 200 k-points): 74 s on 4 vCPUs (Intel Xeon)."]}}